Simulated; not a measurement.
{"formula": "Ce3AlS6", "space_group": "Cmc2_1", "property": "Bader charges", "method": {"name": "r²SCAN, with Bader's analysis of the density", "program": "our DFT code", "known_error": "In our tests on over 100 crystals, our DFT code's and VASP's mean charges of an element differed by 0.01 e in the median, and by about 0.3 e at most, in perchlorates, where our DFT code's match a calculation with all the electrons."}, "notes": ["Sites are numbered by element in the order of the structure's list, and are given only where an element's atoms differ by 0.05 e or more.", "A Bader charge is not an oxidation state: in a salt it's usually smaller, and in an alloy it also counts how the atoms share the space.", "Our own script averages the atoms' charges, and gives any maximum of the density on a bond between two like atoms of a non-metal or metalloid to those atoms.", "The remaining notes are on the crystal's structure and ground state.", "r²SCAN leaves the 4f electron of trivalent Ce at the Fermi level, which can make an insulator a metal. A partly filled 4f shell has several states in r²SCAN, and a calculation can end in one that is up to 0.1 eV per atom above the lowest.", "Beside the open 4f shell of trivalent Ce, Eu or Yb, the gap in r²SCAN usually opens at the 4f levels, and was 4 to 8 times too narrow in our tests on five oxides.", "r²SCAN can choose the wrong magnetic order, or give one to a crystal that really has none."], "caution": "The crystal's structure or ground state is in some doubt; see the notes after the results.", "structure": {"cell": {"a": 11.071, "b": 13.804, "c": 6.659}, "sites": [["Ce", "4a", 0, 0.1038, 0], ["Ce", "8b", 0.1855, 0.398, 0.068], ["Al", "4a", 0, 0.3031, 0.6164], ["S", "4a", 0, 0.2846, 0.2798], ["S", "4a", 0, 0.4565, 0.7438], ["S", "8b", 0.161, 0.0223, 0.2847], ["S", "8b", 0.1598, 0.2374, 0.7765]], "relaxed_in": "r²SCAN", "starting_structure": "a calculated one from the Alexandria database"}, "values": {"mean_charges_e": {"Ce": 1.92, "Al": 2.34, "S": -1.35}, "charges_of_unlike_sites_e": {"S1": -1.43, "S2": -1.43, "S3": -1.22, "S4": -1.4}, "mean_basin_volumes_Å3": {"Ce": 20.6, "Al": 5.4, "S": 31.2}}, "ground_state": {"method": "r²SCAN", "program": "our DFT code", "energy_above_hull_meV_per_atom": 0, "magnetic_order": "ferromagnetic", "kind_of_order_is_decided_in_this_method": false}, "notes_on_the_results": {"notes": ["The remaining notes are on the crystal's structure and ground state.", "The magnetic order is undecided, since the lowest states are too close to rank with confidence."]}, "run_times": {"this_property": ["Our DFT code, r²SCAN single point with Bader charges (20 atoms, 96 k-points, spin-polarised): 16 min on 16 vCPUs (Intel Xeon)."]}}